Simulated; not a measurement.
{"formula": "TlAuUS3", "space_group": "Cmcm", "property": "refractive index and optical absorption", "method": {"name": "r²SCAN+rVV10 by independent particles, moved to HSE06's gap, without excitons, local fields, phonons or spin–orbit coupling", "program": "dft", "known_error": "We have no test on magnets, and in our tests on 54 other crystals with direct gaps over 1.2 eV, it missed the refractive index measured below the gap by 3% on average."}, "notes": ["Spin–orbit coupling, which is left out, splits a partly filled f shell, and may change the gap and this spectrum markedly.", "The onsets share the error of HSE06's gap. We have no test on such magnets, and in our tests on four magnetic dioxides of actinides HSE06 missed the measured gap by 0.3 eV on average.", "The remaining notes are on the crystal's structure and ground state.", "A partly filled 5f shell has several states in r²SCAN, and a calculation can end in one that is up to 0.1 eV per atom above the lowest, with another gap and another ranking of the magnetic orders.", "The ground state's moments on uranium are the spins alone, without the orbital moments that spin–orbit coupling brings. The real moments on uranium, and their order, may be quite different, or they may vanish.", "r²SCAN puts the filled 5f levels of uranium too high and the empty ones too low, so the real gap may be much wider than r²SCAN's.", "With spin–orbit coupling a gap in r²SCAN+rVV10 is usually too narrow, so it needn't be nearer the real one than the gap without.", "r²SCAN+rVV10 can choose the wrong magnetic order, or give one to a crystal that really has none."], "caution": "Some of these results are doubtful; see the notes after them.", "structure": {"cell": {"a": 4.127, "b": 13.951, "c": 10.338}, "sites": [["Tl", "4c", 0, 0.2747, 0.25], ["Au", "4c", 0, 0.5978, 0.25], ["U", "4a", 0, 0, 0], ["S", "4c", 0, 0.9452, 0.25], ["S", "8f", 0, 0.372, 0.5268]], "relaxed_in": "r²SCAN+rVV10", "starting_structure": "a calculated one from the Alexandria database"}, "values": {"refractive_index_at_long_wavelengths": 2.86, "electronic_permittivity": 8.15, "refractive_index_at_589_nm": 3.13, "refractive_index_at_589_nm_by_polarisation": {"along a": 3.19, "along b": 3.21, "along c": 2.98}, "birefringence_at_long_wavelengths": 0.135, "birefringence_at_589_nm": 0.262, "abbe_number": null, "onset_of_direct_absorption_at_1_per_μm_eV": 1.71, "onset_above_band_gap_eV": 0.08, "onset_of_direct_absorption_at_10_per_μm_eV": 2.67, "direct_absorption_at_589_nm_per_μm": 1.1, "efficiency_of_an_ideal_solar_cell_0.5_μm_thick_by_direct_absorption_percent": 26.4}, "ground_state": {"method": "r²SCAN+rVV10", "program": "dft", "energy_above_hull_meV_per_atom": 19, "magnetic_order": "antiferromagnetic"}, "notes_on_the_results": {"notes": ["Every transition is moved up by 0.94 eV, which makes the least direct gap 1.68 eV, as in HSE06. The band gap in HSE06 is 1.63 eV, and without phonons nothing is absorbed between the two.", "The transition across r²SCAN+rVV10's least direct gap is weak: its Kane energy 2|p|²/m is 0.02 eV, as a mean over polarisations (0.01 along a, 0.06 along b and 0.00 along c). The first transition at that point whose mean Kane energy is 1 eV or more lies 2.06 eV higher.", "Some polarisation reaches 1 per μm at 1.69 eV, and at 1.78 eV all of them do, a spread of 0.09 eV. By axis, it is first reached at 1.72 eV along a, 1.70 eV along b and 1.71 eV along c.", "Up to 9 eV, the mean ε₂, smoothed by 0.1 eV, has peaks of 1.7 at 1.9 eV and 11 at 5.0 eV.", "Light of 589 nm lies above the direct gap, so the index there is the real part of a complex one, which we haven't tested and which can change fast with the wavelength. The mean index rises by 0.1227 from 656 to 486 nm, for an Abbe number of 17.5, which doesn't count, since the crystal absorbs at or near those wavelengths.", "Sunlight (AM1.5G) offers 24.5 mA/cm² above the band gap of 1.63 eV, of which a film 500 nm thick on a mirror, with no reflection at its front, absorbs 21.5. With only the radiative loss of a perfect absorber with that gap, a film's efficiency would be 26.4%. That is as uncertain as the absorption near the edge.", "The shift exceeds the gap that it corrects, so the strength of the absorption near the edge is uncertain. Where that absorption is strong, the index is uncertain too, even at long wavelengths. In a magnet one shift for all transitions is crude, and those within an ion's own shell, which colour many such crystals, are missing. Its magnetic order, with its orbitals, has less symmetry than the given structure, and so adds to any difference between polarisations. Domains, or warmth, would average that part out. With Tl and uranium, spin–orbit coupling could lower the edge by anything from almost nothing to about 1.2 eV, and no value from this spectrum is corrected for that. If p, d or f levels of Tl, Au and uranium form a band edge, spin–orbit coupling mixes them, which can brighten a weak or forbidden transition, though not one that parity forbids, and can shrink the spread between polarisations. r²SCAN+rVV10 misplaces the f levels of uranium, so the transitions from or to them are unreliable.", "The order of its spins splits polarisations that the given structure makes alike, so the spread of the onsets is unsure, and the birefringence may owe something to that order.", "The remaining notes are on the crystal's structure and ground state.", "In its magnetic order, a distortion strains the crystal by up to 0.4% and shifts atoms by up to 0.04 Å, which is averaged out in the structure that is given."]}, "run_times": {"this_property": ["HSE06 single point with band energies, with its SCF unconverged (24 atoms, 12 k-points, bands at 9 k-points, spin-polarised): 2.9 min on 16 vCPUs (Intel Xeon).", "HSE06 single point with band energies, 2 runs (24 atoms, 12 k-points, bands at 9 k-points, spin-polarised): 43 to 70 min each on 16 vCPUs (Intel Xeon).", "PBEsol+U single point, 2 runs (24 atoms, 6 k-points, spin-polarised): 35 s to 5.0 min each on 4 vCPUs (Intel Xeon).", "PBEsol+U search for the lowest filling of the orbitals (24 atoms, 6 k-points, spin-polarised, light settings): 9.4 min on 4 vCPUs (Intel Xeon).", "r²SCAN+rVV10 single point with independent-particle optics, with its SCF unconverged, 2 runs (24 atoms, 144 k-points, 157 empty bands, spin-polarised): 14 to 18 min each on 16 vCPUs (Intel Xeon).", "r²SCAN+rVV10 single point with independent-particle optics, 2 runs (24 atoms, 144 k-points, spin-polarised): 17 min (1 k-point for the optics, 84 empty bands) and 70 min (157 empty bands, k·p interpolation between the k-points) on 32 vCPUs (Intel Xeon).", "Together these used 87 vCPU-hours."]}}